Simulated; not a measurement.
{"formula": "V5WMo4", "space_group": "P4/mmm", "property": "plasma frequency and Fermi velocity", "method": {"name": "r²SCAN", "program": "The DFT code and BoltzTraP2 26.3.1", "known_error": "In our tests on 28 metals, its plasma frequencies missed the measured ones by 13% in the median and were mostly too high, most of all in the magnets Fe and FeSn, at 1.7 and 2.6 times the measured."}, "notes": ["BoltzTraP2 interpolated the bands from 2384 irreducible k-points. The sums over the Fermi surface are at 300 K, without spin–orbit coupling. The plasma frequency is Drude's, unscreened. All electrons are taken to have one mean free path λ, which isn't calculated. Correlations that make electrons heavier are left out."], "values": {"plasma_frequency_eV": 7.34, "rms_fermi_velocity_1e5_m_per_s": 6.93, "resistivity_times_mean_free_path_1e-16_ohm_m2": 6.77, "lowest_plasma_frequency_eV": 6.77, "highest_plasma_frequency_eV": 7.6, "resistivity_times_mean_free_path_along_best_axis_1e-16_ohm_m2": 6.29, "resistivity_times_mean_free_path_along_worst_axis_1e-16_ohm_m2": 7.98}, "structure": {"cell": {"a": 3.058, "c": 15.298}, "sites": [["V", "1a", 0, 0, 0], ["V", "2g", 0, 0, 0.1997], ["V", "2g", 0, 0, 0.3992], ["W", "1d", 0.5, 0.5, 0.5], ["Mo", "2h", 0.5, 0.5, 0.0999], ["Mo", "2h", 0.5, 0.5, 0.2998]], "relaxed_in": "r²SCAN", "starting_structure": "a calculated one from the Alexandria database"}, "ground_state": {"method": "r²SCAN", "program": "dft", "energy_above_hull_meV_per_atom": 3, "magnetic_order": "none"}, "notes_on_the_results": {"notes": ["The plasma frequency is 7.60 eV in the ab plane and 6.77 along c, with a root mean square of 7.34. On their own k-mesh, these sums have 0.61 states per eV and atom at the Fermi level.", "The resistivity times λ is 6.29 × 10⁻¹⁶ Ω m² in the ab plane and 7.98 along c, with a harmonic mean of 6.77."]}, "run_times": {"this_property": ["r²SCAN single point with band energies (10 atoms, 324 k-points, bands at 63 k-points): 20 s on 4 vCPUs (AMD EPYC).", "r²SCAN single point with band energies, 9 runs (10 atoms, 324 k-points): from 7 s (bands at 144 k-points) to 23 s (bands at 1,192 k-points) on 16 vCPUs (AMD EPYC), summing to 2.5 min.", "BoltzTraP2, band interpolation and Boltzmann transport, 5 runs (10 atoms, 15 bands): from 10 s (63 irreducible k-points) to 70 s (2,384 irreducible k-points) on 4 vCPUs (AMD EPYC), summing to 2.2 min.", "Together these used 51 vCPU-minutes."]}}